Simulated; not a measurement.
{"formula": "V13Ga3", "space_group": "Amm2", "property": "magnetic ground state among collinear orders", "method": {"name": "r²SCAN", "program": "dft", "known_error": "On metals of V to Ni other than oxides and halides in our tests, it told rightly whether a magnet has a net moment or is an antiferromagnet in 82 of 96, made strong magnets' net moments 14% too large on average, and gave moments to 13 of 22 that have no magnetic order. Its competing phases and elements may have used any of our builds. Put on one zero, their energies agreed within 0.13 meV per atom in nine of ten, but about one magnetic run in fifty ended in another state."}, "notes": ["The moments are spins alone, and a site's is that within a sphere whose radius is about 0.4 of its atom's shortest bond.", "A label such as V5 counts that element's sites, in the structure's order.", "Plain r²SCAN's moments in the antiferromagnetic metals that we tested were about right where the measured ones are large, but 1 to 2 μB too high where those are about 2 μB or less. Plain r²SCAN also gives moments, small or large, to many metals that have no magnetic order."], "caution": "Some of these results are doubtful; see the notes after them.", "structure": {"cell": {"a": 8.517, "b": 5.949, "c": 8.694}, "sites": [["V", "2a", 0, 0, 0], ["V", "2a", 0, 0, 0.4867], ["V", "2b", 0.5, 0, 0.015], ["V", "4c", 0.2541, 0, 0.7465], ["V", "4d", 0, 0.2294, 0.7443], ["V", "4e", 0.5, 0.2514, 0.2709], ["V", "8f", 0.2452, 0.2512, 0.4919], ["Ga", "2b", 0.5, 0, 0.5261], ["Ga", "4c", 0.2432, 0, 0.2391]], "relaxed_in": "r²SCAN", "starting_structure": "a calculated one from the Alexandria database"}, "values": {"magnetic_order": "antiferromagnetic", "kind_of_order_is_decided_in_this_method": true, "net_moment_μB_per_formula_unit": 0.0, "site_moments_μB": {"V5": [1.29, -1.29], "V6": [1.47, -1.47], "V7": [1.28, -1.28]}, "list_of_orders": [{"order": "the ground state's order (spins opposed in all of the V5–V5 pairs at 2.73 Å)", "energy_meV_per_magnetic_atom": -58}, {"order": "spins opposed in all of the V4–V6 pairs at 2.57 Å and none of the V5–V5 pairs at 2.73 Å (0.2 to 0.6 μB on only 7/11 of the V)", "energy_meV_per_magnetic_atom": 0}]}, "ground_state": {"method": "r²SCAN", "program": "dft", "energy_above_hull_meV_per_atom": 16}, "notes_on_the_results": {"notes": ["By their coarse meshes of k-points, the list's energies can be several meV off.", "Spins are opposed in all of the V5–V5 pairs at 2.73 Å and in all of the V6–V7 pairs at 2.90 Å. The spins form alternating (012) layers, 1.8 Å apart.", "This is the lowest state found from 28 collinear starts. The list's distances and energies, per magnetic atom, are from rougher runs with fewer k-points, on one structure close to the final one. With the two compared states relaxed and with the full k-points, this state lies 45 meV per magnetic atom below the state without moments. The atoms that count as magnetic here are 62% of the V."]}}